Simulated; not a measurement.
{"formula": "YSc4Sb5", "space_group": "Immm", "property": "relaxed structure and formation energy", "method": {"name": "r²SCAN+rVV10", "program": "dft"}, "notes": ["A learned potential took the relaxation's first steps, and DFT finished it. No distortion of lower symmetry was looked for, except any that an order of spins or orbitals brings, so the crystal may be unstable against one.", "The values with spin–orbit coupling rest on a further run, with no atom moved. All the others leave it out.", "The hull is built from a list of measured and predicted phases of these elements, in the same method. Most of those were relaxed by a learned potential and then loosely by DFT, which in a few left the potential's cell as it was.", "In our tests the cohesive energies of 22 transition metals missed by 0.4 eV per atom on average, and a compound carries its elements' errors in proportion.", "The states at the Fermi level are averaged over about 0.1 eV.", "A label such as Sc1 counts that element's sites, in the structure's order.", "The formation energy is relative to hcp Y (ferromagnetic in r²SCAN+rVV10, unlike the real metal; the moments lower that metal by about 40 meV per Y atom), hcp Sc (ferromagnetic in r²SCAN+rVV10, unlike the real metal; the moments lower that metal by about 40 meV per Sc atom) and rhombohedral Sb.", "Our list of phases has no other structure of this formula, so none was compared."], "values": {"formation_energy_eV_per_atom": -1.171, "energy_above_hull_meV_per_atom": 14, "cohesive_energy_eV_per_atom": 4.69, "band_gap_eV": 0.0, "states_at_fermi_level_per_eV_per_atom": 0.14, "unenhanced_sommerfeld_coefficient_mJ_per_K2_per_mol_of_atoms": 0.32, "density_g_per_cm3": 5.59, "volume_Å3_per_atom": 26.06, "magnetic_order": "none", "formation_energy_with_spin_orbit_eV_per_atom": -1.173, "band_gap_with_spin_orbit_eV": 0.0, "states_at_fermi_level_with_spin_orbit_per_eV_per_atom": 0.14, "dimensions_of_bonding": 3, "is_polar": false, "nearest_neighbours_Å": {"Sc–Sb": 2.92, "Y–Sb": 2.97}, "neighbours": {"Y": "6 Sb (2 at 2.97 and 4 at 3.05 Å) [octahedron, angles 87 to 93°]", "Sc1": "6 Sb (2 at 2.92, 2 at 2.93 and 2 at 2.97 Å) [octahedron]", "Sc2": "6 Sb (2 at 2.94, 2 at 2.96 and 2 at 2.97 Å) [octahedron]", "Sb1": "4 Sc at 2.96 Å and 2 Y at 2.97 Å", "Sb2": "4 Sc (2 at 2.92 and 2 at 2.97 Å) and 2 Y at 3.05 Å", "Sb3": "6 Sc (2 at 2.93, 2 at 2.94 and 2 at 2.97 Å) [octahedron]"}, "lowest_mixture_of_other_formulas": [{"formula": "ScSb", "space_group": "Fm-3m", "share_of_atoms": 0.8, "formation_energy_eV_per_atom": -1.13, "structure_is_from": "the Materials Project"}, {"formula": "YSb", "space_group": "Fm-3m", "share_of_atoms": 0.2, "formation_energy_eV_per_atom": -1.405, "structure_is_from": "the Materials Project"}], "energy_above_that_mixture_meV_per_atom": 14}, "structure": {"cell": {"a": 4.19, "b": 5.945, "c": 20.922}, "sites": [["Y", "2a", 0, 0, 0], ["Sc", "4i", 0, 0, 0.2029], ["Sc", "4i", 0, 0, 0.3997], ["Sb", "2d", 0.5, 0, 0.5], ["Sb", "4j", 0.5, 0, 0.1059], ["Sb", "4j", 0.5, 0, 0.301]], "relaxed_in": "r²SCAN+rVV10", "before_relaxation": {"source": "a calculated one from the Alexandria database", "space_group": "Immm", "cell": {"a": 4.207, "b": 5.97, "c": 21.034}, "sites": [["Y", "2a", 0, 0, 0], ["Sc", "4i", 0, 0, 0.203], ["Sc", "4i", 0, 0, 0.3999], ["Sb", "2d", 0.5, 0, 0.5], ["Sb", "4j", 0.5, 0, 0.106], ["Sb", "4j", 0.5, 0, 0.3011]]}}, "notes_on_the_results": {"notes": ["No lower state came from starting with parallel spins.", "Its electrons could fill whole bands, but these overlap the next by at least 1.31 eV."], "on_the_method": {"known_error": "On compounds with a large volume per atom in our tests, it missed measured formation enthalpies by 0.06 eV per atom and volumes by 1.7% on average. Its competing phases and elements may have used any of our builds. Put on one zero, their energies agreed within 0.13 meV per atom in nine of ten, but about one magnetic run in fifty ended in another state."}}, "run_times": {"relaxation_and_ground_state": ["The learned potential PET-MAD, first guess at the structure, which DFT may not use (10 atoms): 13 s on 4 vCPUs (AMD EPYC).", "r²SCAN+rVV10 single point, 4 runs (10 atoms): from 11 s (120 k-points, light settings) to 19 s (120 k-points, spin-polarised, light settings) on 4 vCPUs (AMD EPYC), summing to 61 s.", "r²SCAN+rVV10 single point (10 atoms, 336 k-points): 9 s on 16 vCPUs (AMD EPYC).", "r²SCAN+rVV10 relaxation (10 atoms, 200 k-points, 4 steps): 12 s on 16 vCPUs (AMD EPYC).", "r²SCAN+rVV10 single point with band energies (10 atoms, 240 k-points, bands at 185 k-points): 12 s on 16 vCPUs (AMD EPYC).", "r²SCAN+rVV10 single point with density of states (10 atoms, 100 k-points, 800-point k-mesh for the density of states): 12 s on 16 vCPUs (AMD EPYC).", "r²SCAN+rVV10+SOC single point with density of states (10 atoms, 100 k-points, 800-point k-mesh for the density of states): 31 s on 16 vCPUs (AMD EPYC).", "Together these used 25 vCPU-minutes."]}}